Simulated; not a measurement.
{"formula": "NbNiAl", "space_group": "I4mm", "property": "optical response and colour of a metal", "method": {"name": "r²SCAN", "program": "dft", "known_error": "In our tests on 21 metals, its reflectance near 633 nm missed the measured one by 4 percentage points in the median, but by 19 to 28 in copper, TiN and AuAl₂, and in an earlier test by 38 in VN."}, "notes": ["The spectrum is that of independent particles, without local fields or spin–orbit coupling. The free electrons' damping isn't calculated, but taken as 0.1 eV. The transitions between bands are smeared by 0.1 eV, and their lifetimes, which would smooth peaks and dips, are left out.", "A reflectance is a flat surface's at normal incidence, and the colour is that of its mirror reflection in daylight. They and ε are means over polarisations. The film is free-standing and has that mean ε, and the sunlight is AM1.5G. The sphere is far smaller than the wavelength, and a value for a range is a mean over photon energy. The dip is the lowest clear local minimum from 390 to 750 nm, and its place is only rough.", "The lowest plasmon is taken as the first energy at which ε₁ rises through zero with an ε₂ under 2, or under 5 if that zero is sharp. The strongest peak of energy loss can lie far higher. Over 8 eV ε₁ often grazes zero, so the plasmon can be many eV wide, and another zero could have counted. Its energy hasn't been tested against measurement."], "structure": {"cell": {"a": 2.822, "c": 10.562}, "sites": [["Nb", "2a", 0, 0, 0], ["Ni", "2a", 0, 0, 0.3235], ["Al", "2a", 0, 0, 0.6905]], "relaxed_in": "r²SCAN", "starting_structure": "a calculated one from the Alexandria database"}, "values": {"unscreened_plasma_energy_of_free_electrons_eV": 4.33, "least_unscreened_plasma_energy_over_polarisations_eV": 4.01, "polarisation_of_plasmon_and_onset": "across c", "lowest_plasmon_eV": 18.33, "interband_onset_eV": null, "reflectance_percent": {"450 nm": 53, "550 nm": 50, "633 nm": 50, "650 nm": 50}, "permittivity_at_633_nm": {"ε1": 5.2, "ε2": 20}, "dip_in_reflectance": {"wavelength_nm": 630, "reflectance_percent": 50}, "interband_ε2": {"0.5 eV": 41, "0.75 eV": 44, "1 eV": 33, "1.25 eV": 38, "1.5 eV": 26, "2 eV": 20, "3 eV": 20, "5 eV": 12}, "colour_CIELAB": {"L*": 76, "a*": 0, "b*": -2, "C*": 2}, "sunlight_absorbed_by_an_opaque_piece_percent": 43, "daylight_through_a_10_nm_film_percent": 21, "width_of_hyperbolic_range_eV": 0.0, "absorption_of_a_small_sphere_in_water_um2_per_um3": {"400 to 700 nm": 11, "700 to 1350 nm": 4.9}, "mean_interband_ε2_from_800_to_2500_nm": 37}, "ground_state": {"method": "r²SCAN", "program": "dft", "energy_above_hull_meV_per_atom": 51, "magnetic_order": "none"}, "notes_on_the_results": {"notes": ["The free electrons' plasma energy is 4.33 eV (4.5 across c and 4.0 along c). The plasmon is given for light polarised across c, where the crystal conducts best. That polarisation's ε₁ first rises through zero at 0.89 eV, but with an ε₂ of 39 that is too damped to count as a plasmon. The lowest zero that is sharp, or has little loss, is the plasmon at 18.33 eV.", "Up to 8 eV, the mean ε₂ of the transitions between bands has a local peak of 47 at 0.6 eV. For light polarised across c, the ε₂ of the transitions between bands is already over 1 at 0.3 eV, the lowest energy that is looked at, so no onset is given. A clear window, in which it stays under 1 just above the plasmon, is looked for only where the plasmon lies under 5 eV.", "At 633 nm, depending on the polarisation, it reflects 52% across c and 45% along c, a contrast of 7 points.", "The absorption of a small sphere of it in water has no strong, clear peak between 0.5 and 5 eV, but rises to 44 μm² per μm³ by 5 eV. The sphere's plasmon needs ε₁ near −3.5 and a small ε₂.", "From 2.76 eV to 3.28 eV, ε₁ is negative for one polarisation and positive for another, and that is the widest of several such stretches. But to count as hyperbolic it has to be larger in size than ε₂ in both, and no such range is 0.05 eV wide. Within that stretch it comes nearest at 3.08 eV, where ε is −4.2 + 19i across c and 4.5 + 16i along c.", "The remaining notes are on the crystal's structure and ground state.", "The crystal lies 51 meV per atom above another structure of this formula, one from Alexandria in space group Imma."]}, "run_times": {"this_property": ["r²SCAN single point with independent-particle optics (3 atoms, 1,600 k-points, 42 bands, k·p interpolation between the k-points): 41 s on 4 vCPUs (Intel Xeon)."]}}